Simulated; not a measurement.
{"formula": "Sc2MgAu4Ga", "space_group": "R-3m", "property": "optical response and colour of a metal", "method": {"name": "r²SCAN", "program": "dft", "known_error": "In our tests on 21 metals, its reflectance near 633 nm missed the measured one by 4 percentage points in the median, but by 19 to 28 in copper, TiN and AuAl₂, and in an earlier test by 38 in VN."}, "notes": ["The spectrum is that of independent particles, without local fields or spin–orbit coupling. The free electrons' damping isn't calculated, but taken as 0.1 eV. The transitions between bands are smeared by 0.1 eV, and their lifetimes, which would smooth peaks and dips, are left out.", "A reflectance is a flat surface's at normal incidence, and the colour is that of its mirror reflection in daylight. They and ε are means over polarisations. The film is free-standing and has that mean ε, and the sunlight is AM1.5G. The sphere is far smaller than the wavelength, and a value for a range is a mean over photon energy. The dip is the lowest clear local minimum from 390 to 750 nm, and its place is only rough.", "r²SCAN puts the filled d bands of Au too high, so any transitions from them begin too low, in a true metal by some tenths of an eV.", "The lowest plasmon is taken as the first energy at which ε₁ rises through zero with an ε₂ under 2, or under 5 if that zero is sharp. The strongest peak of energy loss can lie far higher. Over 8 eV ε₁ often grazes zero, so the plasmon can be many eV wide, and another zero could have counted. Its energy hasn't been tested against measurement."], "values": {"unscreened_plasma_energy_of_free_electrons_eV": 4.78, "least_unscreened_plasma_energy_over_polarisations_eV": 4.62, "polarisation_of_plasmon_and_onset": "none, as they are those of the mean ε", "lowest_plasmon_eV": 11.64, "interband_onset_eV": null, "reflectance_percent": {"450 nm": 45, "550 nm": 55, "633 nm": 64, "650 nm": 66}, "permittivity_at_633_nm": {"ε1": -8.4, "ε2": 11}, "dip_in_reflectance": {"wavelength_nm": 470, "reflectance_percent": 43}, "interband_ε2": {"0.5 eV": 141, "0.75 eV": 60, "1 eV": 35, "1.25 eV": 24, "1.5 eV": 16, "2 eV": 10, "3 eV": 11, "5 eV": 7.9}, "plasmonic_quality_−ε1/ε2_at_633_nm": 0.77, "colour_CIELAB": {"L*": 79, "a*": 4, "b*": 10, "C*": 11}, "sunlight_absorbed_by_an_opaque_piece_percent": 32, "daylight_through_a_10_nm_film_percent": 38, "width_of_hyperbolic_range_eV": 0.0, "absorption_of_a_small_sphere_in_water_um2_per_um3": {"400 to 700 nm": 23, "700 to 1350 nm": 4.0}, "mean_interband_ε2_from_800_to_2500_nm": 46}, "structure": {"cell": {"a": 4.666, "c": 22.966}, "sites": [["Sc", "6c", 0, 0, 0.2472], ["Mg", "3a", 0, 0, 0], ["Au", "6c", 0, 0, 0.1222], ["Au", "6c", 0, 0, 0.3726], ["Ga", "3b", 0, 0, 0.5]], "relaxed_in": "r²SCAN", "starting_structure": "a calculated one from the Alexandria database"}, "ground_state": {"method": "r²SCAN", "program": "dft", "energy_above_hull_meV_per_atom": 70, "magnetic_order": "none"}, "notes_on_the_results": {"notes": ["The free electrons' plasma energy is 4.78 eV (4.9 across c and 4.6 along c). The mean ε₁ first rises through zero at 4.37 eV, but with an ε₂ of 7.6 that is too damped to count as a plasmon. The lowest zero that is sharp, or has little loss, is the plasmon at 11.64 eV.", "Up to 8 eV, the mean ε₂ of the transitions between bands has a local peak of 11 at 2.9 eV. It is already over 1 at 0.3 eV, the lowest energy that is looked at, so no onset is given. A clear window, in which it stays under 1 just above the plasmon, is looked for only where the plasmon lies under 5 eV.", "At 633 nm, depending on the polarisation, it reflects 65% across c and 61% along c, a contrast of 4 points.", "Between 0.5 and 5 eV, a small sphere of it in water absorbs with its most prominent peak at 2.48 eV, where its cross-section for each volume is 29 μm² per μm³ and ε is −2.5 + 8.6i for the polarisation that absorbs most. By 5 eV that cross-section has risen further, to 58. The sphere's plasmon needs ε₁ near −3.5 and a small ε₂.", "From 4.03 eV to 4.44 eV, ε₁ is negative for one polarisation and positive for another, and that is the widest of several such stretches. But to count as hyperbolic it has to be larger in size than ε₂ in both, and no such range is 0.05 eV wide. Within that stretch it comes nearest at 4.21 eV, where ε is 0.42 + 7.8i across c and −1.3 + 7.2i along c."]}, "run_times": {"this_property": ["r²SCAN single point with independent-particle optics (8 atoms, 500 k-points, 115 bands, k·p interpolation between the k-points): 69 s on 4 vCPUs (AMD EPYC)."]}}